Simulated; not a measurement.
{"formula": "La2S3", "space_group": "Pnma", "property": "sound speeds, the Debye temperature, and rough estimates of the thermal conductivity", "method": {"name": "Christoffel's equation for sound, starting from the crystal as relaxed in revPBE+D3", "program": "dft", "run_in": "revPBE+D3", "by_quantity": ["Debye temperature, longitudinal speed of sound, transverse speed of sound: revPBE+D3, from the elastic constants"], "in_general": "The elastic constants, from strained cells in the ground state's own method, give the speeds and the Debye temperature. Cahill's model gives the conductivity of a glass, and Slack's formula a rough one for the crystal, with no scattering calculated and the anharmonicity guessed from Poisson's ratio. In our test on 51 measured crystals, with r²SCAN's elastic constants, Slack's was typically off by a factor of 2.6, either way. The ground state's own program gives the stresses. Our own scripts fit the elastic constants to them, and apply the published formulas."}, "structure": {"cell": {"a": 7.482, "b": 4.115, "c": 15.63}, "sites": [["La", "4c", 0.1419, 0.25, 0.2042], ["La", "4c", 0.2654, 0.25, 0.9555], ["S", "4c", 0.0078, 0.25, 0.3895], ["S", "4c", 0.147, 0.25, 0.7794], ["S", "4c", 0.371, 0.25, 0.5668]], "relaxed_in": "revPBE+D3", "starting_structure": "a measured one from the Crystallography Open Database"}, "values": {"longitudinal_sound_speed_of_a_polycrystal_in_km/s": 4.94, "shear_sound_speed_of_a_polycrystal_in_km/s": 2.71, "Debye_mean_of_the_sound_speeds_in_km/s": 3.01, "highest_sound_speed_in_any_direction_in_km/s": 5.22, "lowest_sound_speed_in_any_direction_in_km/s": 2.44, "acoustic_impedance_of_a_polycrystal_in_MRayl": 25.5, "Debye_temperature_from_the_elastic_constants_in_K": 311, "least_lattice_thermal_conductivity_at_300_K_by_Cahill's_model_in_W/(m_K)": 0.64, "lattice_thermal_conductivity_at_300_K_by_Slack's_formula_in_W/(m_K)": 3.2}, "notes_on_the_results": {"notes": ["Sound, from the elastic constants by the DFT code's revPBE+D3: in a polycrystal 4.94 km/s lengthwise and 2.71 in shear, from a bulk modulus of 75.5 GPa, a shear modulus of 37.9 GPa and a density of 5.16 g/cm³. Its acoustic impedance is 25.5 MRayl.", "The three waves' speeds in km/s are 4.53, 2.98 and 2.79 along a; 5.17, 2.98 and 2.75 along b; 4.79, 2.79 and 2.75 along c. Over all directions they range from 2.44 to 5.22.", "Debye temperature: 311 K, from a mean speed of 3.01 km/s, which is over the single crystal's directions and weights the slowest waves most.", "Cahill's model gives 0.64 W/(m K) at 300 K for the conductivity that its lattice would have as a glass, which is roughly the least that it could have.", "Slack's formula gives 3.2 W/(m K) at 300 K, for 20 atoms in the primitive cell and a Grüneisen parameter of 1.68, which is only guessed from Poisson's ratio, 0.29. No scattering of phonons was calculated."]}, "run_times": {"this_calculation": ["revPBE+D3 relaxation in a fixed cell for the elastic constants, 7 runs (20 atoms, 112 k-points): from 16 s (3 steps) to 46 s (4 steps) on 16 vCPUs, summing to 3.1 min."]}}